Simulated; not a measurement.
{"material": "Rh(111) on BeAl₂O₄(100) (olivine structure)", "family": "metal films on oxides and halides", "design": {"metal": "Rh(111)", "substrate": "BeAl2O4(100)"}, "interface": "Rh(111) on BeAl₂O₄(100) (olivine structure)", "metal_structure": "fcc", "model": "A clean film on a clean face, at 0 K. It is strained to a common cell with at least six of its atoms to a layer, and never to a smaller one or a multiple of that, even where the two lattices match, so it usually meets the face at many different sites. The work of adhesion is the work to part them, or twice the metal's surface energy if that is less. The contact angle follows from it by the Young–Dupré equation.", "method": "r²SCAN+rVV10 with PAW at 450 eV, in the DFT code. The learned potential PET-MAD searched for the face's reconstruction and the film's placing, and DFT relaxed the lowest that it found, with the ceramic's lower half held and the film's outer layers rigid. There is no dipole correction. Each material's crystal and surface energy, and an insulator's band edges, were calculated once beforehand, and aren't among this design's timed runs.", "check_against_measurements": {"summary": "The work of adhesion was compared with published wetting, mostly read at second hand (Harding 1970, Ogino 1973, Li 1992, Gladkikh 2015, and others). Nearly all is of liquid drops, whose works were divided by 0.78, the median ratio of the liquids' measured tensions to the calculated surface energies. On 46 pairs, changes were 0.73 J/m² off, against 0.84 for predicting none, but changes of substrate alone were no better than predicting none, and Fe, Co and Ni on silica came out about 1 J/m² too low. So the least change is supported only for a change of metal. A single contact angle, fitted to all pairs, does better, at 0.60. Pairs that reacted in the laboratory were left out, though some are allowed here, such as Ti on MgO. The angle was not scored, and the height and the barrier are unchecked. Three pairs that were found later, on Y₂O₃ and BaTiO₃, were missed by 0.4 to 0.6 J/m², and leave those figures nearly as they are. Only 16 of the listed crystals were compared, so the rest are unchecked, as are films of Sb, Bi and compounds.", "properties": {"work of adhesion": {"bar": "missed, with an error in a change of 0.73 J/m² where at most 0.45 was allowed, and 73% of signs right where 80% were needed", "least_change_taken_as_resolved": "0.8 J/m²"}}, "failed": {"a work of adhesion's change between two substrates": "an error in a change of 0.68 J/m², against a bar of 0.45 and 0.60 for predicting no change"}}, "work_of_adhesion_J_per_m2": 1.69, "work_to_part_J_per_m2": 1.69, "work_to_part_before_sides_relax_J_per_m2": 2.25, "work_to_part_by_PET_MAD_J_per_m2": 1.23, "given_back_as_sides_relax_J_per_m2": {"film": 0.14, "ceramic": 0.41}, "contact_angle_degrees": 112, "metal_surface_energy_J_per_m2": 2.67, "ceramic_surface_energy_mean_of_both_faces_J_per_m2": 2.44, "first_layer_above_highest_ceramic_atom_angstrom": 2.0, "first_layer_to_nearest_ceramic_atom": {"Rh–Al": {"least_angstrom": 2.33, "mean_angstrom": 2.83, "film_atoms": 15, "film_atoms_near_the_least": 7, "near_means_within_angstrom": 0.35}, "Rh–O": {"least_angstrom": 2.24, "mean_angstrom": 2.72, "film_atoms": 15, "film_atoms_near_the_least": 6, "near_means_within_angstrom": 0.35}, "Rh–Be": {"least_angstrom": 3.02, "mean_angstrom": 3.53, "film_atoms": 15, "film_atoms_near_the_least": 6, "near_means_within_angstrom": 0.35}}, "in_the_top_angstrom_of_a_cell_of_the_bare_face": "4 O, 1 Al and 1 Be", "area_angstrom2": 96.5, "film_principal_strains": [0.0495, -0.0134], "angle_as_laid_between_film_shortest_in_plane_bond_and_face_shortest_repeat_degrees": 7.8, "k_mesh": [4, 2, 1], "electron_barrier_with_HSE06_edges_eV": 5.5, "ceramic_HSE06_gap_on_its_mesh_eV": 8.39, "barrier_range_over_the_middle_atoms_eV": 0.53, "barrier_definition": "The bulk's HSE06 conduction edge, lined up on the electrostatic potential at the slab's middle atoms, less the slab's r²SCAN+rVV10 Fermi level. The range is the span of those atoms' line-ups. That span is between single sites of a thin, relaxed slab, and isn't the mean's error. In 173 test designs the innermost atoms alone moved the mean by at most about 0.25 eV.", "bulk_HSE06_and_r2SCAN_edges_seconds_on_16_CPUs": 66, "crystals": ["BeAl₂O₄ is indexed in Pnma, with a = 9.386 Å, b = 5.464 Å, c = 4.415 Å, as DFT relaxed it. It started from the Crystallography Open Database's entry 9005861, which PET-MAD relaxed first."], "structure_relaxed_by_PET_MAD": {"cell_angstrom": [[-5.464, 4.415, 0.0], [-10.928, -8.831, 0.0], [0.0, 0.0, 27.681]], "elements": ["Al", "Al", "Al", "Al", "O", "O", "O", "O", "O", "O", "O", "O", "Be", "Be", "Be", "Be", "O", "O", "O", "O", "O", "O", "O", "O", "Al", "Al", "Al", "Al", "Al", "Al", "Al", "Al", "O", "O", "O", "O", "O", "O", "O", "O", "Be", "Be", "Be", "Be", "O", "O", "O", "O", "O", "O", "O", "O", "Al", "Al", "Al", "Al", "Al", "Al", "Al", "Al", "O", "O", "O", "O", "O", "O", "O", "O", "Be", "Be", "Be", "Be", "O", "O", "O", "O", "O", "O", "O", "O", "Al", "Al", "Al", "Al", "Al", "Al", "Al", "Al", "O", "O", "O", "O", "O", "O", "O", "O", "Be", "Be", "Be", "Be", "O", "O", "O", "O", "O", "O", "O", "O", "Al", "Al", "Al", "Al", "Rh", "Rh", "Rh", "Rh", "Rh", "Rh", "Rh", "Rh", "Rh", "Rh", "Rh", "Rh", "Rh", "Rh", "Rh", "Rh", "Rh", "Rh", "Rh", "Rh", "Rh", "Rh", "Rh", "Rh", "Rh", "Rh", "Rh", "Rh", "Rh", "Rh", "Rh", "Rh", "Rh", "Rh", "Rh", "Rh", "Rh", "Rh", "Rh", "Rh", "Rh", "Rh", "Rh", "Rh", "Rh", "Rh", "Rh", "Rh", "Rh", "Rh", "Rh", "Rh", "Rh", "Rh", "Rh", "Rh", "Rh", "Rh", "Rh", "Rh"], "positions_angstrom": [[-9.564, -0.27, 5.519], [-9.564, -4.686, 5.519], [-15.027, -4.686, 5.519], [-4.1, -0.27, 5.519], [-5.548, -1.085, 5.5], [-11.012, -1.085, 5.5], [-11.012, -5.501, 5.5], [-5.548, 3.33, 5.5], [-8.115, -1.085, 5.5], [-8.115, -5.5, 5.5], [-13.579, -5.5, 5.5], [-2.651, -1.085, 5.5], [-6.831, -0.331, 6.069], [-6.831, -4.747, 6.069], [-12.295, -4.747, 6.069], [-1.367, -0.331, 6.069], [-6.831, -3.246, 6.333], [-12.295, -3.246, 6.333], [-12.295, -7.661, 6.333], [-6.831, 1.17, 6.333], [-9.563, -3.266, 6.449], [-9.563, -7.681, 6.449], [-4.099, 1.15, 6.449], [-4.099, -3.266, 6.449], [-5.534, -2.237, 7.04], [-10.998, -2.237, 7.04], [-10.998, -6.652, 7.04], [-5.534, 2.179, 7.04], [-8.128, -2.237, 7.04], [-13.592, -2.237, 7.04], [-13.592, -6.652, 7.04], [-8.128, 2.179, 7.04], [-6.831, -1.093, 7.7], [-6.831, -5.509, 7.7], [-12.295, -5.509, 7.7], [-1.367, -1.093, 7.7], [-9.563, -1.238, 7.851], [-9.563, -5.653, 7.851], [-4.099, 3.178, 7.851], [-4.099, -1.238, 7.851], [-9.563, -4.114, 8.078], [-15.027, -4.114, 8.078], [-4.099, 0.302, 8.078], [-9.563, 0.302, 8.078], [-10.833, -3.327, 8.639], [-10.833, -7.742, 8.639], [-5.369, 1.089, 8.639], [-5.369, -3.327, 8.639], [-8.293, -3.327, 8.64], [-13.757, -3.327, 8.64], [-2.829, 1.089, 8.64], [-8.293, 1.089, 8.64], [-6.83, -4.392, 9.202], [-12.294, -4.392, 9.202], [-1.366, 0.024, 9.202], [-6.83, 0.024, 9.202], [-9.568, -2.175, 9.66], [-9.556, -6.594, 9.659], [-4.093, 2.237, 9.651], [-4.102, -2.176, 9.658], [-5.561, -1.121, 10.203], [-11.026, -1.117, 10.208], [-11.008, -5.538, 10.21], [-5.543, 3.295, 10.21], [-8.118, -1.12, 10.206], [-8.107, -5.533, 10.209], [-13.565, -5.538, 10.209], [-2.64, -1.124, 10.203], [-6.838, -1.9, 10.835], [-12.298, -1.907, 10.83], [-12.288, -6.328, 10.83], [-6.824, 2.51, 10.82], [-6.842, -3.456, 10.955], [-12.287, -3.462, 10.952], [-1.346, 0.947, 10.937], [-6.844, 0.958, 10.939], [-9.564, -3.265, 11.181], [-9.537, -7.685, 11.183], [-4.093, 1.132, 11.132], [-4.124, -3.27, 11.173], [-10.907, 0.001, 11.801], [-10.878, -4.437, 11.792], [-16.338, -4.424, 11.798], [-5.415, -0.004, 11.781], [-8.236, -4.41, 11.8], [-13.686, -4.432, 11.804], [-2.771, -0.015, 11.785], [-8.262, -0.011, 11.78], [-6.842, -1.061, 12.357], [-6.836, -5.494, 12.381], [-12.284, -5.502, 12.368], [-1.361, -1.087, 12.374], [-9.595, -0.984, 12.542], [-9.537, -5.391, 12.552], [-15.018, -5.4, 12.562], [-4.1, -1.004, 12.537], [-9.577, -2.498, 12.742], [-9.532, -6.907, 12.725], [-4.082, 1.901, 12.695], [-4.127, -2.514, 12.741], [-10.872, -3.292, 13.358], [-10.834, -7.609, 13.345], [-5.39, 1.16, 13.28], [-5.469, -3.22, 13.358], [-8.269, -3.167, 13.386], [-13.675, -3.233, 13.365], [-2.764, 1.151, 13.256], [-8.288, 1.136, 13.342], [-6.852, -2.186, 13.68], [-12.251, -2.255, 13.67], [-12.305, -6.715, 13.628], [-6.83, 2.077, 13.589], [-11.14, -1.512, 15.761], [-14.075, 1.986, 15.661], [-11.34, 1.07, 15.685], [-13.493, -3.335, 15.637], [-16.293, 0.265, 15.544], [-13.684, -0.639, 15.684], [-15.547, -5.08, 15.7], [-18.453, -1.487, 15.809], [-15.963, -2.434, 15.647], [-17.666, -6.798, 15.936], [-20.62, -3.271, 15.693], [-18.096, -4.187, 15.749], [-19.748, -8.552, 15.598], [-22.76, -5.041, 15.71], [-20.2, -5.903, 15.744], [-12.124, -0.299, 17.829], [-9.477, -1.153, 17.788], [-12.459, 2.327, 17.805], [-14.304, -2.046, 17.808], [-11.793, -2.961, 17.82], [-14.695, 0.588, 17.853], [-16.525, -3.829, 17.846], [-13.961, -4.678, 17.904], [-16.795, -1.134, 17.768], [-18.709, -5.598, 17.915], [-16.074, -6.452, 17.894], [-19.073, -2.956, 17.856], [-20.848, -7.36, 17.864], [-18.336, -8.292, 17.908], [-21.234, -4.71, 17.869], [-13.128, 0.902, 19.994], [-10.578, 0.019, 19.994], [-8.028, -0.864, 19.994], [-15.313, -0.864, 19.994], [-12.764, -1.747, 19.994], [-10.214, -2.63, 19.994], [-17.499, -2.63, 19.994], [-14.949, -3.514, 19.994], [-12.399, -4.397, 19.994], [-19.684, -4.397, 19.994], [-17.135, -5.28, 19.994], [-14.585, -6.163, 19.994], [-21.87, -6.163, 19.994], [-19.32, -7.046, 19.994], [-16.77, -7.929, 19.994], [-11.185, -1.453, 22.181], [-14.099, 2.079, 22.181], [-11.549, 1.196, 22.181], [-13.371, -3.219, 22.181], [-16.285, 0.313, 22.181], [-13.735, -0.57, 22.181], [-15.556, -4.985, 22.181], [-18.47, -1.453, 22.181], [-15.92, -2.336, 22.181], [-17.742, -6.752, 22.181], [-20.656, -3.219, 22.181], [-18.106, -4.102, 22.181], [-19.927, -8.518, 22.181], [-22.842, -4.985, 22.181], [-20.292, -5.868, 22.181]]}, "structure_relaxed_by_DFT": {"cell_angstrom": [[-5.464, 4.415, 0.0], [-10.928, -8.831, 0.0], [0.0, 0.0, 27.681]], "elements": ["Al", "Al", "Al", "Al", "O", "O", "O", "O", "O", "O", "O", "O", "Be", "Be", "Be", "Be", "O", "O", "O", "O", "O", "O", "O", "O", "Al", "Al", "Al", "Al", "Al", "Al", "Al", "Al", "O", "O", "O", "O", "O", "O", "O", "O", "Be", "Be", "Be", "Be", "O", "O", "O", "O", "O", "O", "O", "O", "Al", "Al", "Al", "Al", "Al", "Al", "Al", "Al", "O", "O", "O", "O", "O", "O", "O", "O", "Be", "Be", "Be", "Be", "O", "O", "O", "O", "O", "O", "O", "O", "Al", "Al", "Al", "Al", "Al", "Al", "Al", "Al", "O", "O", "O", "O", "O", "O", "O", "O", "Be", "Be", "Be", "Be", "O", "O", "O", "O", "O", "O", "O", "O", "Al", "Al", "Al", "Al", "Rh", "Rh", "Rh", "Rh", "Rh", "Rh", "Rh", "Rh", "Rh", "Rh", "Rh", "Rh", "Rh", "Rh", "Rh", "Rh", "Rh", "Rh", "Rh", "Rh", "Rh", "Rh", "Rh", "Rh", "Rh", "Rh", "Rh", "Rh", "Rh", "Rh", "Rh", "Rh", "Rh", "Rh", "Rh", "Rh", "Rh", "Rh", "Rh", "Rh", "Rh", "Rh", "Rh", "Rh", "Rh", "Rh", "Rh", "Rh", "Rh", "Rh", "Rh", "Rh", "Rh", "Rh", "Rh", "Rh", "Rh", "Rh", "Rh", "Rh"], "positions_angstrom": [[-9.564, -0.27, 5.519], [-9.564, -4.686, 5.519], [-15.027, -4.686, 5.519], [-4.1, -0.27, 5.519], [-5.548, -1.085, 5.5], [-11.012, -1.085, 5.5], [-11.012, -5.501, 5.5], [-5.548, 3.33, 5.5], [-8.115, -1.085, 5.5], [-8.115, -5.5, 5.5], [-13.579, -5.5, 5.5], [-2.651, -1.085, 5.5], [-6.831, -0.331, 6.069], [-6.831, -4.747, 6.069], [-12.295, -4.747, 6.069], [-1.367, -0.331, 6.069], [-6.831, -3.246, 6.333], [-12.295, -3.246, 6.333], [-12.295, -7.661, 6.333], [-6.831, 1.17, 6.333], [-9.563, -3.266, 6.449], [-9.563, -7.681, 6.449], [-4.099, 1.15, 6.449], [-4.099, -3.266, 6.449], [-5.534, -2.237, 7.04], [-10.998, -2.237, 7.04], [-10.998, -6.652, 7.04], [-5.534, 2.179, 7.04], [-8.128, -2.237, 7.04], [-13.592, -2.237, 7.04], [-13.592, -6.652, 7.04], [-8.128, 2.179, 7.04], [-6.831, -1.093, 7.7], [-6.831, -5.509, 7.7], [-12.295, -5.509, 7.7], [-1.367, -1.093, 7.7], [-9.563, -1.238, 7.851], [-9.563, -5.653, 7.851], [-4.099, 3.178, 7.851], [-4.099, -1.238, 7.851], [-9.563, -4.114, 8.078], [-15.027, -4.114, 8.078], [-4.099, 0.302, 8.078], [-9.563, 0.302, 8.078], [-10.833, -3.327, 8.639], [-10.833, -7.742, 8.639], [-5.369, 1.089, 8.639], [-5.369, -3.327, 8.639], [-8.293, -3.327, 8.64], [-13.757, -3.327, 8.64], [-2.829, 1.089, 8.64], [-8.293, 1.089, 8.64], [-6.83, -4.392, 9.202], [-12.294, -4.392, 9.202], [-1.366, 0.024, 9.202], [-6.83, 0.024, 9.202], [-9.57, -2.176, 9.639], [-9.558, -6.596, 9.644], [-4.092, 2.235, 9.636], [-4.101, -2.178, 9.64], [-5.556, -1.124, 10.202], [-11.027, -1.12, 10.204], [-11.007, -5.542, 10.207], [-5.538, 3.291, 10.215], [-8.12, -1.122, 10.2], [-8.111, -5.536, 10.206], [-13.57, -5.54, 10.211], [-2.64, -1.128, 10.207], [-6.838, -1.904, 10.818], [-12.3, -1.912, 10.816], [-12.289, -6.332, 10.818], [-6.821, 2.505, 10.809], [-6.845, -3.456, 10.955], [-12.288, -3.464, 10.948], [-1.343, 0.944, 10.947], [-6.842, 0.956, 10.94], [-9.562, -3.27, 11.174], [-9.543, -7.689, 11.191], [-4.087, 1.127, 11.134], [-4.13, -3.275, 11.168], [-10.911, -0.011, 11.788], [-10.879, -4.445, 11.78], [-16.337, -4.435, 11.795], [-5.412, -0.016, 11.77], [-8.238, -4.42, 11.779], [-13.685, -4.435, 11.8], [-2.767, -0.03, 11.784], [-8.268, -0.023, 11.763], [-6.842, -1.066, 12.332], [-6.839, -5.496, 12.362], [-12.284, -5.509, 12.345], [-1.356, -1.099, 12.37], [-9.6, -0.997, 12.523], [-9.534, -5.394, 12.541], [-15.016, -5.404, 12.574], [-4.098, -1.018, 12.539], [-9.583, -2.51, 12.711], [-9.525, -6.909, 12.719], [-4.078, 1.89, 12.674], [-4.129, -2.531, 12.716], [-10.879, -3.312, 13.335], [-10.829, -7.593, 13.37], [-5.381, 1.146, 13.269], [-5.478, -3.231, 13.348], [-8.28, -3.161, 13.388], [-13.665, -3.232, 13.352], [-2.759, 1.131, 13.256], [-8.296, 1.108, 13.321], [-6.854, -2.18, 13.646], [-12.239, -2.25, 13.646], [-12.315, -6.706, 13.603], [-6.837, 2.046, 13.559], [-11.116, -1.49, 15.723], [-14.067, 1.978, 15.59], [-11.334, 1.077, 15.6], [-13.469, -3.328, 15.582], [-16.264, 0.28, 15.502], [-13.678, -0.629, 15.62], [-15.525, -5.061, 15.646], [-18.433, -1.474, 15.768], [-15.946, -2.442, 15.584], [-17.659, -6.783, 15.882], [-20.651, -3.274, 15.608], [-18.117, -4.177, 15.675], [-19.75, -8.52, 15.552], [-22.752, -5.028, 15.659], [-20.205, -5.881, 15.673], [-12.132, -0.298, 17.771], [-9.494, -1.161, 17.746], [-12.47, 2.337, 17.753], [-14.316, -2.045, 17.746], [-11.791, -2.954, 17.765], [-14.692, 0.59, 17.78], [-16.524, -3.825, 17.791], [-13.963, -4.682, 17.831], [-16.812, -1.142, 17.734], [-18.707, -5.58, 17.856], [-16.066, -6.446, 17.831], [-19.076, -2.952, 17.796], [-20.849, -7.356, 17.795], [-18.346, -8.291, 17.841], [-21.229, -4.708, 17.811], [-13.127, 0.906, 19.914], [-10.577, 0.023, 19.914], [-8.027, -0.86, 19.914], [-15.313, -0.86, 19.914], [-12.763, -1.743, 19.914], [-10.213, -2.626, 19.914], [-17.498, -2.626, 19.914], [-14.948, -3.51, 19.914], [-12.399, -4.393, 19.914], [-19.684, -4.393, 19.914], [-17.134, -5.276, 19.914], [-14.584, -6.159, 19.914], [-21.87, -6.159, 19.914], [-19.32, -7.042, 19.914], [-16.77, -7.925, 19.914], [-11.184, -1.449, 22.101], [-14.098, 2.083, 22.101], [-11.549, 1.2, 22.101], [-13.37, -3.215, 22.101], [-16.284, 0.317, 22.101], [-13.734, -0.566, 22.101], [-15.556, -4.981, 22.101], [-18.47, -1.449, 22.101], [-15.92, -2.332, 22.101], [-17.741, -6.748, 22.101], [-20.655, -3.215, 22.101], [-18.105, -4.098, 22.101], [-19.927, -8.514, 22.101], [-22.841, -4.981, 22.101], [-20.291, -5.864, 22.101]]}, "notes_on_the_results": {"warnings": ["The ceramic's top, from which the height is taken, is at its highest Al, and 0.31 Å above the bare face's. Of the atoms in its outer 1 Å, 4 of 4 Al have risen by 0.24 to 0.33 Å and 1 of 4 Be has sunk by 0.10 Å. The rest have kept their heights within 0.1 Å."]}, "run_times": ["search of a film's placings with PET-MAD (172 atoms): 116 s on 16 vCPUs (AMD EPYC).", "r²SCAN+rVV10 relaxation of a slab, 5 runs (60 to 172 atoms): 43 to 415 s each on 16 vCPUs (AMD EPYC, Intel Xeon).", "r²SCAN+rVV10 levels of a slab (172 atoms): 197 s on 16 vCPUs (AMD EPYC)."]}